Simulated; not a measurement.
{"material": "amorphous SiO₂/largely crystalline HfO₂ with an oxide layer of 75% Mg and 25% Li", "family": "dipole layers between amorphous silica and largely crystalline hafnia", "design": {"dopant": "Mg", "codopant": "Li", "share": 25}, "added_cations_1e14_per_cm2": {"Li": 1.81, "Mg": 5.44}, "method": "Learned potentials made this structure. NEP89 quenched the two films, and PET-MAD relaxed them, and then, with every mass set to 25 u, melted the middle of the stack at 5000 K, held it at 3200 K for 4.5 ps, cooled it to 1400 K in 9 ps and then to 100 K, and relaxed it. r²SCAN at 500 eV (PAW, Γ point, dipole correction) then relaxed it for up to 12 steps, towards 0.12 eV/Å. Atoms tagged 0 stayed where the potentials put them, and those tagged 2 moved as one body. The undoped stacks' and crystalline oxides' values were calculated beforehand in the DFT code, with the same PAW files. A threshold shift is the vacuum step of a blank, which is the same stack with a layer of HfO₂, less this stack's.", "check_against_measurements": "This method missed its check: for six elements, differences between mean shifts were 0.32 V off, where 0.25 was allowed and predicting no change gives 0.44. That supports a large change's direction, and not its size. The other quantities are unchecked. No measured shift was compared for Li.", "limits": "There is no silicon channel, gate metal or fixed charge, and the layer was put at the interface by hand. The potentials have no explicit long-range electrostatics. PET-MAD's energies favour large dipoles more than r²SCAN's do, so it probably exaggerates differences between layers. The slab's free faces can set its gap. The melt's height is fixed by an assumed volume for each oxide, which the added thickness mostly repeats.", "note": "This is one small glass. Its step scatters from glass to glass by 0.6 to 1.2 V, depending on the layer, so only the mean of many is a prediction. A state's shares are as the DFT code divides it among the atoms, and another division would give other shares.", "zero_of_the_shifts": "The blank only adds HfO₂ to HfO₂, which should shift nothing, yet its vacuum step lies 0.26 ± 0.05 V from that of the stack with no layer, for an unknown cause. So the zero of these shifts is unsure by about that much, and those from the blank were mostly more negative than the measured ones.", "threshold_shift_of_all_cells_V": {"mean": -0.521, "standard_error": 0.086, "cells": 126, "mean_from_the_stack_with_no_layer": -0.262}, "r2SCAN": {"vacuum_step_hafnia_less_silica_eV": -0.799, "slab_gap_eV": 3.948, "highest_filled_state_shares": {"O": 0.94, "Si": 0.0, "Hf": 0.05, "Mg": 0.0, "Li": 0.0}, "lowest_empty_state_shares": {"O": 0.62, "Si": 0.3, "Hf": 0.03, "Mg": 0.02, "Li": 0.02}, "threshold_shift_V": -0.845, "largest_force_left_eV_per_angstrom": 0.316, "dopants": {"Li": {"effective_coordination_number": 2.67, "oxygen_bond_angstrom": 1.927, "share_of_its_oxygens_on_Si": 0.86, "share_of_its_oxygens_on_Hf": 0.29}, "Mg": {"effective_coordination_number": 4.27, "oxygen_bond_angstrom": 2.023, "share_of_its_oxygens_on_Si": 0.76, "share_of_its_oxygens_on_Hf": 0.76}}, "Si_O_Si_bridges": 36, "oxygens_on_one_Si": 24, "O_O_bonds": 0}, "structure_from_the_learned_potentials": {"cell_angstrom": [10.5, 10.5, 28.0], "elements": "O Si Si O O Si Si O O Si O O Si O O O O O Si O O O O O O O O O Si O O Si O O O Si Si O O O Si O O O Si O O Si O O Si Si Si O Si O O O O Si O O Si Si Si O Si Si O O O O O O Hf O Hf Hf O O O O Hf Hf O Hf O O O O O O Hf Hf O O Hf Hf O O Hf O O Hf Hf O O O O Hf Hf O O Hf O O Hf O O O O O Hf O O Hf O Hf O Hf O O O O Hf O O O Hf O O O O Hf Mg Mg O Mg Mg O Mg Li O Mg O O O Li O", "tags": "011101000001011010001111010101010000000011110111101000111001010111011001112211222121221112221211221122122221111211211122121212111222221211221121111111111111111", "positions_angstrom": [[0.079, 10.281, 7.85], [6.206, 1.703, 11.477], [9.248, 5.731, 15.123], [0.951, 3.374, 9.951], [1.404, 2.57, 7.646], [6.215, 4.04, 9.22], [5.028, 10.358, 7.214], [2.867, 2.865, 5.536], [10.083, 4.404, 7.87], [9.795, 4.608, 6.258], [2.537, 8.238, 8.618], [4.685, 1.901, 12.01], [1.362, 2.436, 6.025], [9.438, 9.577, 12.161], [6.397, 0.146, 10.977], [9.0, 10.304, 5.691], [0.046, 4.995, 11.968], [5.268, 10.115, 8.793], [1.043, 3.939, 8.446], [8.203, 4.44, 5.907], [8.655, 9.299, 9.595], [6.356, 6.381, 12.253], [1.925, 0.871, 10.68], [0.409, 8.464, 10.426], [4.459, 1.349, 6.911], [9.729, 0.285, 14.814], [0.972, 0.906, 5.634], [6.21, 7.985, 10.122], [0.024, 10.211, 6.212], [5.597, 3.979, 14.028], [4.045, 9.175, 6.681], [5.544, 10.134, 15.206], [6.815, 3.069, 7.69], [0.403, 8.743, 5.691], [2.076, 5.134, 8.051], [9.358, 0.05, 8.902], [3.682, 5.298, 8.273], [0.218, 3.483, 5.498], [10.279, 6.094, 5.808], [7.656, 1.917, 5.571], [6.946, 6.701, 10.813], [2.401, 4.493, 12.349], [8.031, 5.033, 14.318], [4.999, 9.023, 14.177], [0.621, 7.326, 6.431], [4.773, 4.985, 9.536], [7.142, 10.11, 15.128], [5.488, 9.46, 10.296], [8.567, 7.143, 10.992], [2.228, 7.192, 6.221], [9.583, 1.76, 15.577], [4.264, 2.882, 6.382], [7.805, 0.562, 6.436], [8.265, 0.832, 7.981], [3.269, 1.647, 15.306], [6.354, 2.81, 10.243], [7.209, 5.304, 9.831], [6.435, 10.212, 6.432], [4.238, 3.925, 7.639], [1.478, 5.751, 11.787], [4.31, 6.599, 7.52], [1.633, 6.288, 10.227], [3.308, 7.849, 7.23], [0.702, 1.855, 10.59], [1.203, 7.595, 9.307], [9.886, 1.145, 9.951], [7.058, 3.302, 6.119], [9.31, 8.607, 10.915], [4.21, 9.237, 11.312], [5.545, 3.432, 5.502], [0.199, 7.421, 8.016], [7.386, 1.936, 12.571], [9.488, 2.696, 14.238], [4.062, 5.935, 16.9], [4.276, 3.986, 20.976], [0.394, 3.988, 22.451], [8.768, 9.032, 15.763], [3.757, 7.899, 16.839], [5.692, 5.74, 20.494], [3.162, 5.735, 20.688], [2.836, 0.484, 22.499], [1.765, 6.998, 12.773], [6.94, 2.235, 22.077], [5.991, 5.866, 14.264], [8.414, 5.736, 20.689], [6.941, 9.234, 22.077], [8.19, 2.019, 16.369], [2.538, 2.434, 13.98], [9.495, 3.704, 18.859], [8.086, 7.484, 22.501], [5.645, 3.988, 22.449], [5.689, 2.238, 20.491], [5.797, 5.609, 18.061], [1.691, 9.233, 22.078], [9.521, 0.79, 18.819], [2.533, 8.124, 15.222], [1.691, 5.734, 22.079], [4.278, 7.486, 20.978], [1.745, 0.386, 18.677], [1.482, 3.86, 18.645], [1.691, 2.235, 22.077], [0.395, 0.488, 22.45], [0.327, 2.205, 16.469], [9.528, 3.986, 20.977], [9.527, 7.487, 20.977], [0.394, 7.49, 22.453], [0.44, 2.239, 20.493], [6.612, 0.729, 18.535], [6.889, 3.978, 18.127], [2.952, 4.357, 17.456], [0.026, 5.487, 18.205], [3.163, 9.234, 20.689], [6.366, 6.302, 16.206], [0.734, 3.548, 13.379], [8.086, 0.484, 22.499], [4.36, 4.286, 18.838], [0.793, 9.129, 18.404], [9.239, 5.477, 16.713], [2.836, 7.482, 22.501], [3.162, 2.237, 20.688], [10.102, 7.404, 18.854], [8.413, 9.236, 20.689], [3.475, 8.215, 13.204], [2.837, 3.985, 22.502], [5.154, 7.594, 18.62], [9.526, 0.486, 20.976], [4.812, 1.077, 14.944], [7.835, 2.313, 18.368], [0.236, 5.144, 14.574], [4.276, 0.486, 20.976], [5.644, 0.49, 22.45], [0.442, 5.74, 20.494], [8.413, 2.237, 20.687], [5.644, 7.489, 22.452], [6.379, 9.314, 18.405], [0.441, 9.239, 20.493], [5.126, 9.504, 16.732], [2.443, 8.132, 18.193], [6.941, 5.734, 22.078], [5.691, 9.239, 20.494], [0.124, 9.17, 16.543], [1.502, 5.721, 16.842], [8.087, 3.984, 22.501], [0.669, 1.972, 18.452], [1.326, 9.767, 14.993], [3.311, 0.499, 11.948], [4.059, 6.397, 14.026], [9.089, 0.901, 12.856], [7.405, 3.158, 14.172], [7.943, 8.683, 17.505], [1.796, 6.348, 14.888], [0.976, 9.772, 11.771], [3.446, 2.881, 16.327], [4.016, 3.48, 13.01], [2.465, 0.441, 15.88], [2.232, 9.801, 13.148], [0.13, 2.11, 12.102], [9.148, 5.185, 10.773], [9.164, 7.347, 14.827]]}, "structure_after_r2SCAN": {"cell_angstrom": [10.5, 10.5, 28.0], "elements": "O Si Si O O Si Si O O Si O O Si O O O O O Si O O O O O O O O O Si O O Si O O O Si Si O O O Si O O O Si O O Si O O Si Si Si O Si O O O O Si O O Si Si Si O Si Si O O O O O O Hf O Hf Hf O O O O Hf Hf O Hf O O O O O O Hf Hf O O Hf Hf O O Hf O O Hf Hf O O O O Hf Hf O O Hf O O Hf O O O O O Hf O O Hf O Hf O Hf O O O O Hf O O O Hf O O O O Hf Mg Mg O Mg Mg O Mg Li O Mg O O O Li O", "tags": "011101000001011010001111010101010000000011110111101000111001010111011001112211222121221112221211221122122221111211211122121212111222221211221121111111111111111", "positions_angstrom": [[0.079, 10.281, 7.85], [6.218, 1.77, 11.414], [9.272, 5.824, 15.031], [0.91, 3.41, 9.948], [1.404, 2.57, 7.646], [6.231, 4.062, 9.142], [5.028, 10.358, 7.214], [2.867, 2.865, 5.536], [10.083, 4.404, 7.87], [9.795, 4.608, 6.258], [2.537, 8.238, 8.618], [4.685, 1.981, 11.895], [1.362, 2.436, 6.025], [9.405, 9.585, 12.132], [6.447, 0.204, 10.938], [9.0, 10.304, 5.691], [0.079, 5.017, 11.979], [5.268, 10.115, 8.793], [1.043, 3.939, 8.446], [8.203, 4.44, 5.907], [8.649, 9.299, 9.57], [6.621, 6.221, 12.089], [1.971, 0.911, 10.407], [0.436, 8.547, 10.384], [4.459, 1.349, 6.911], [9.759, 0.459, 14.661], [0.972, 0.906, 5.634], [6.268, 8.019, 10.116], [0.024, 10.211, 6.212], [5.579, 4.13, 14.004], [4.045, 9.175, 6.681], [5.67, 10.376, 15.014], [6.815, 3.069, 7.69], [0.403, 8.743, 5.691], [2.076, 5.134, 8.051], [9.358, 0.05, 8.902], [3.682, 5.298, 8.273], [0.218, 3.483, 5.498], [10.279, 6.094, 5.808], [7.656, 1.917, 5.571], [7.051, 6.688, 10.649], [2.452, 4.587, 12.279], [8.043, 5.122, 14.29], [4.854, 9.212, 14.244], [0.621, 7.326, 6.431], [4.78, 4.994, 9.524], [7.241, 10.204, 14.744], [5.557, 9.497, 10.278], [8.673, 7.122, 10.839], [2.228, 7.192, 6.221], [9.595, 1.957, 15.359], [4.264, 2.882, 6.382], [7.805, 0.562, 6.436], [8.265, 0.832, 7.981], [3.44, 1.815, 15.215], [6.402, 2.869, 10.197], [7.243, 5.349, 9.608], [6.435, 10.212, 6.432], [4.238, 3.925, 7.639], [1.486, 5.811, 11.778], [4.31, 6.599, 7.52], [1.618, 6.321, 10.208], [3.308, 7.849, 7.23], [0.734, 1.867, 10.528], [1.198, 7.619, 9.296], [9.868, 1.14, 9.98], [7.058, 3.302, 6.119], [9.339, 8.615, 10.877], [4.261, 9.316, 11.257], [5.545, 3.432, 5.502], [0.199, 7.421, 8.016], [7.361, 2.025, 12.523], [9.447, 2.823, 13.984], [4.222, 6.239, 16.467], [4.457, 4.372, 20.683], [0.575, 4.374, 22.158], [8.894, 9.159, 15.482], [4.004, 8.248, 16.352], [5.872, 6.126, 20.2], [3.343, 6.121, 20.395], [3.017, 0.87, 22.206], [1.693, 7.104, 12.72], [7.121, 2.62, 21.784], [6.07, 6.008, 14.069], [8.594, 6.122, 20.396], [7.122, 9.62, 21.784], [8.216, 2.287, 16.144], [2.655, 2.577, 13.924], [9.642, 4.059, 18.591], [8.266, 7.87, 22.208], [5.826, 4.374, 22.156], [5.87, 2.624, 20.198], [5.915, 5.989, 17.749], [1.872, 9.619, 21.785], [9.622, 1.245, 18.526], [2.535, 8.274, 14.953], [1.872, 6.12, 21.786], [4.458, 7.872, 20.685], [1.83, 0.758, 18.372], [1.627, 4.241, 18.353], [1.871, 2.621, 21.784], [0.576, 0.874, 22.157], [0.421, 2.425, 16.121], [9.709, 4.371, 20.684], [9.708, 7.873, 20.684], [0.575, 7.876, 22.16], [0.621, 2.625, 20.2], [6.741, 1.06, 18.32], [7.012, 4.356, 17.821], [3.072, 4.716, 17.123], [0.165, 5.856, 18.006], [3.344, 9.62, 20.396], [6.483, 6.851, 15.888], [0.813, 3.59, 13.366], [8.267, 0.87, 22.206], [4.455, 4.731, 18.524], [1.052, 9.434, 18.089], [9.242, 5.841, 16.632], [3.016, 7.868, 22.208], [3.343, 2.623, 20.395], [10.295, 7.802, 18.596], [8.593, 9.622, 20.396], [3.428, 8.354, 13.052], [3.018, 4.37, 22.209], [5.345, 7.919, 18.344], [9.707, 0.872, 20.682], [5.025, 1.37, 14.807], [7.911, 2.663, 18.178], [0.225, 5.127, 14.574], [4.457, 0.872, 20.683], [5.825, 0.876, 22.156], [0.623, 6.126, 20.201], [8.594, 2.622, 20.394], [5.825, 7.875, 22.159], [6.572, 9.641, 18.18], [0.622, 9.625, 20.2], [5.349, 9.88, 16.579], [2.726, 8.533, 17.768], [7.122, 6.12, 21.785], [5.872, 9.624, 20.201], [0.265, 9.336, 16.252], [1.57, 6.115, 16.633], [8.268, 4.37, 22.208], [0.796, 2.364, 18.143], [1.434, 10.067, 14.77], [3.308, 0.606, 11.732], [4.312, 6.648, 13.479], [9.069, 0.995, 12.726], [7.35, 3.222, 14.173], [8.149, 9.045, 17.251], [1.194, 6.889, 14.804], [0.92, 9.923, 11.654], [3.464, 3.009, 16.302], [4.076, 3.615, 12.879], [2.76, 0.489, 15.705], [2.193, 10.003, 12.932], [0.315, 2.057, 12.089], [9.155, 5.15, 10.848], [9.501, 7.416, 14.601]]}, "run_times": ["melt and quench of 2 cells with the learned potential PET-MAD, 64 runs (159 atoms): 2,486 to 4,878 s each on 4 vCPUs (AMD EPYC, Intel Xeon).", "r²SCAN relaxation, 127 runs (159 atoms): 87 to 1,360 s each on 16 vCPUs (AMD EPYC, Intel Xeon).", "HSE06 single point, 4 runs (159 atoms): 569 to 758 s each on 16 vCPUs (Intel Xeon)."]}